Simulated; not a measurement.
{"formula": "K2Ni(CO3)2·4H2O", "space_group": "P2_1/c", "property": "magnetic ground state among collinear orders", "method": {"name": "r²SCAN+U+rVV10 (U = 2.4 eV on Ni)", "program": "dft", "known_error": "On oxides and halides with a U in our tests, it told rightly whether a magnet has a net moment or is an antiferromagnet in 158 of 184, missed measured ordered moments by 0.3 μB on average, and gave an order to 10 of 11 that really have none. Its competing phases and elements may have used one too. Put on one zero, their energies agreed within 0.13 meV per atom in nine of ten, but about one magnetic run in fifty ended in another state."}, "notes": ["The moments are spins alone, and a site's is that within a sphere whose radius is about 0.4 of its atom's shortest bond.", "In our tests on oxides of divalent Mn or Ni, the gap in r²SCAN with a U was mostly too narrow, by up to 1.8 eV."], "caution": "Some of these results are doubtful; see the notes after them.", "structure": {"cell": {"a": 6.586, "b": 6.122, "c": 12.02, "beta": 112.05}, "sites": [["K", "4e", 0.2329, 0.1367, 0.3156], ["Ni", "2a", 0, 0, 0], ["H", "4e", 0.1917, 0.654, 0.3602], ["H", "4e", 0.2032, 0.696, 0.9736], ["H", "4e", 0.3074, 0.1873, 0.5703], ["H", "4e", 0.429, 0.0905, 0.108], ["C", "4e", 0.2563, 0.6442, 0.1723], ["O", "4e", 0.101, 0.7224, 0.4012], ["O", "4e", 0.1212, 0.6948, 0.6493], ["O", "4e", 0.301, 0.1568, 0.0454], ["O", "4e", 0.3179, 0.5499, 0.2751], ["O", "4e", 0.3298, 0.5757, 0.0927]], "relaxed_in": "r²SCAN+U+rVV10 (U = 2.4 eV on Ni)", "starting_structure": "a measured one from the Crystallography Open Database"}, "values": {"magnetic_order": "ferromagnetic", "kind_of_order_is_decided_in_this_method": false, "net_moment_μB_per_formula_unit": 2.0, "magnetisation_T": 0.1, "site_moments_μB": {"Ni": 1.73}}, "ground_state": {"method": "r²SCAN+U+rVV10", "program": "dft", "energy_above_hull_meV_per_atom": 0}, "notes_on_the_results": {"notes": ["The lowest orders that were compared lie within 1 meV per magnetic atom of each other, so in this method the crystal would order only below about 10 K, if at all, unless other pairs of spins couple more strongly.", "The magnetic order is undecided, since the lowest states are too close to rank with confidence. One of them has opposed spins and no net moment, and the values are for another.", "This is the lowest state found from nine collinear starts. With the full k-points, and relaxed only where that promised a gain, the best other state, in which the share of Ni–Ni pairs that are opposed is none at 6.12 Å, none at 6.59 Å and all at 6.74 Å, lies within 0.1 meV per Ni of it."]}}